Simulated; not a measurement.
{"formula": "CaSc3Ag4", "space_group": "P4/mmm", "property": "electric field gradients and quadrupole couplings", "method": {"name": "r²SCAN", "program": "dft", "known_error": "In our tests on 74 crystals, 83 quadrupole couplings of various elements lay typically 10% from the measured ones, and within 25% four times in five, though small ones can be far off."}, "notes": ["The gradients are for atoms at rest. Vzz is the tensor's principal value of largest size. A coupling is the size of eQVzz/h, for the isotope's tabulated quadrupole moment Q (Stone, IAEA, INDC(NDS)-0833, 2021). A site's number counts its element's sites in the structure's order."], "caution": "Some of these results are doubtful; see the notes after them.", "structure": {"cell": {"a": 4.903, "c": 6.973}, "sites": [["Ca", "1a", 0, 0, 0], ["Sc", "1b", 0, 0, 0.5], ["Sc", "1c", 0.5, 0.5, 0], ["Sc", "1d", 0.5, 0.5, 0.5], ["Ag", "4i", 0, 0.5, 0.2692]], "relaxed_in": "r²SCAN", "starting_structure": "a calculated one from the Alexandria database"}, "values": {"sites": {"Ca": {"Vzz_1e21_V_per_m2": -0.17, "asymmetry": 0.0, "isotope": "43Ca", "quadrupole_coupling_size_MHz": 0.172, "highest_NQR_line_MHz": 0.037}, "Sc1": {"Vzz_1e21_V_per_m2": 1.34, "asymmetry": 0.0, "Vzz_axis": "along c", "isotope": "45Sc", "quadrupole_coupling_size_MHz": 7.12, "highest_NQR_line_MHz": 1.53}, "Sc2": {"Vzz_1e21_V_per_m2": -1.68, "asymmetry": 0.0, "Vzz_axis": "along c", "isotope": "45Sc", "quadrupole_coupling_size_MHz": 8.95, "highest_NQR_line_MHz": 1.92}, "Sc3": {"Vzz_1e21_V_per_m2": -0.18, "asymmetry": 0.0, "Vzz_axis": "along c", "isotope": "45Sc", "quadrupole_coupling_size_MHz": 0.956, "highest_NQR_line_MHz": 0.205}, "Ag": {"Vzz_1e21_V_per_m2": 3.38, "asymmetry": 0.62}}}, "ground_state": {"method": "r²SCAN", "program": "dft", "energy_above_hull_meV_per_atom": 37, "magnetic_order": "none"}, "notes_on_the_results": {"notes": ["At Sc3, a coarser mesh of k-points changes the gradient by 22%.", "At Ca and Ag, a coarser mesh of k-points may change the gradient by up to a quarter, or by 0.04 × 10²¹ V/m² where it is small."]}, "run_times": {"this_property": ["r²SCAN single point with electric field gradients (8 atoms, 2,304 k-points): 14 s on 16 vCPUs (AMD EPYC).", "r²SCAN single point with electric field gradients (8 atoms, 1,134 k-points): 21 s on 4 vCPUs (AMD EPYC).", "Together these used 5.1 vCPU-minutes."]}}